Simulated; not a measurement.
{"formula": "K3Na(SO4)2", "space_group": "P-3m1", "property": "infrared spectrum", "method": {"name": "r²SCAN, from the harmonic vibrations at Γ and the Born charges", "program": "dft", "known_error": "In our tests of r²SCAN on 200 measured infrared and Raman lines of 41 crystals, half of the frequencies were within 1.6% and nine in ten within 7%, soft ones worst, but no intensity was compared with a measurement."}, "notes": ["By symmetry, the optical modes are 5A1g + 6Eg, seen in Raman spectra alone; 6A2u + 7Eu, seen in infrared spectra alone; and A1u + A2g, seen in neither.", "Only a few kinds of bond are examined in naming a mode's motion, so it may also stretch others.", "The lines are at their harmonic, transverse frequencies. Stability away from Γ wasn't calculated. Intensities are areas, averaged over directions and for a mole of the formula as it's written. A relative one has the largest as 100, and is null where symmetry forbids the line. Brackets give the direction of the field that is absorbed. Only the main shares of the kinetic energy are given.", "The remaining notes are on the crystal's structure and ground state.", "The gap in r²SCAN is typically 20 to 30% too narrow, by our tests."], "values": {"infrared_active_lines": 13, "strongest_line_cm-1": 1087, "its_intensity_km_per_mol": 2850, "total_intensity_km_per_mol": 5765, "highest_polar_longitudinal_frequency_cm-1": 1245, "lines": [{"frequency_cm-1": 51, "symmetry": "Eu (⊥ c)", "relative_intensity": 2, "raman_active": false, "kinetic_energy": "O 51%, K 46%"}, {"frequency_cm-1": 75, "symmetry": "Eg", "relative_intensity": null, "raman_active": true, "kinetic_energy": "O 63%, K 23%"}, {"frequency_cm-1": 110, "symmetry": "Eu (⊥ c)", "relative_intensity": 0, "raman_active": false, "kinetic_energy": "O 50%, K 48%"}, {"frequency_cm-1": 118, "symmetry": "Eg", "relative_intensity": null, "raman_active": true, "kinetic_energy": "O 83%", "motion": "turns SO₄ groups"}, {"frequency_cm-1": 120, "symmetry": "A1g", "relative_intensity": null, "raman_active": true, "kinetic_energy": "K 54%, O 28%, S 18%"}, {"frequency_cm-1": 136, "symmetry": "A2g", "relative_intensity": null, "raman_active": false, "kinetic_energy": "O 100%", "motion": "turns SO₄ groups"}, {"frequency_cm-1": 136, "symmetry": "A2u (∥ c)", "relative_intensity": 0, "raman_active": false, "kinetic_energy": "K 88%"}, {"frequency_cm-1": 149, "symmetry": "A1u", "relative_intensity": null, "raman_active": false, "kinetic_energy": "O 100%", "motion": "turns SO₄ groups"}, {"frequency_cm-1": 160, "symmetry": "Eu (⊥ c)", "relative_intensity": 11, "raman_active": false, "kinetic_energy": "K 68%, O 24%"}, {"frequency_cm-1": 163, "symmetry": "Eg", "relative_intensity": null, "raman_active": true, "kinetic_energy": "K 69%, O 22%"}, {"frequency_cm-1": 164, "symmetry": "A2u (∥ c)", "relative_intensity": 6, "raman_active": false, "kinetic_energy": "K 65%, O 19%"}, {"frequency_cm-1": 175, "symmetry": "A1g", "relative_intensity": null, "raman_active": true, "kinetic_energy": "K 46%, O 38%, S 16%"}, {"frequency_cm-1": 201, "symmetry": "Eu (⊥ c)", "relative_intensity": 9, "raman_active": false, "kinetic_energy": "Na 90%"}, {"frequency_cm-1": 219, "symmetry": "A2u (∥ c)", "relative_intensity": 5, "raman_active": false, "kinetic_energy": "Na 78%"}, {"frequency_cm-1": 440, "symmetry": "Eu (⊥ c)", "relative_intensity": 0, "raman_active": false, "kinetic_energy": "O 100%", "motion": "bends SO₄ groups"}, {"frequency_cm-1": 445, "symmetry": "Eg", "relative_intensity": null, "raman_active": true, "kinetic_energy": "O 100%", "motion": "bends SO₄ groups"}, {"frequency_cm-1": 604, "symmetry": "A2u (∥ c)", "relative_intensity": 6, "raman_active": false, "kinetic_energy": "O 75%, S 24%", "motion": "bends SO₄ groups"}, {"frequency_cm-1": 606, "symmetry": "Eu (⊥ c)", "relative_intensity": 9, "raman_active": false, "kinetic_energy": "O 76%, S 24%", "motion": "bends SO₄ groups"}, {"frequency_cm-1": 608, "symmetry": "Eg", "relative_intensity": null, "raman_active": true, "kinetic_energy": "O 77%, S 23%", "motion": "bends SO₄ groups"}, {"frequency_cm-1": 619, "symmetry": "A1g", "relative_intensity": null, "raman_active": true, "kinetic_energy": "O 80%, S 20%", "motion": "bends SO₄ groups"}, {"frequency_cm-1": 984, "symmetry": "A2u (∥ c)", "relative_intensity": 2, "raman_active": false, "kinetic_energy": "O 99%", "motion": "stretches S–O symmetrically"}, {"frequency_cm-1": 988, "symmetry": "A1g", "relative_intensity": null, "raman_active": true, "kinetic_energy": "O 99%", "motion": "stretches S–O symmetrically"}, {"frequency_cm-1": 1075, "symmetry": "Eg", "relative_intensity": null, "raman_active": true, "kinetic_energy": "O 55%, S 45%", "motion": "stretches S–O antisymmetrically"}, {"frequency_cm-1": 1087, "symmetry": "Eu (⊥ c)", "relative_intensity": 100, "raman_active": false, "kinetic_energy": "O 55%, S 45%", "motion": "stretches S–O antisymmetrically"}, {"frequency_cm-1": 1176, "symmetry": "A2u (∥ c)", "relative_intensity": 51, "raman_active": false, "kinetic_energy": "O 57%, S 43%", "motion": "stretches S–O antisymmetrically"}, {"frequency_cm-1": 1208, "symmetry": "A1g", "relative_intensity": null, "raman_active": true, "kinetic_energy": "O 55%, S 45%", "motion": "stretches S–O antisymmetrically"}]}, "structure": {"cell": {"a": 5.661, "c": 7.289}, "sites": [["K", "1a", 0, 0, 0], ["K", "2d", "1/3", "2/3", 0.3257], ["Na", "1b", 0, 0, 0.5], ["S", "2d", "1/3", "2/3", 0.7682], ["O", "2d", "1/3", "2/3", 0.9689], ["O", "6i", 0.191, 0.809, 0.6961]], "relaxed_in": "r²SCAN", "starting_structure": "a measured one from the Crystallography Open Database"}, "ground_state": {"method": "r²SCAN", "program": "dft", "energy_above_hull_meV_per_atom": 0, "magnetic_order": "none"}, "notes_on_the_results": {"notes": ["The Born charges, as means over directions and each element's atoms, are 1.19 for K, 1.23 for Na, 3.24 for S and −1.41 for O. A line's dipole needn't follow from the mean Born charges, since their principal values run from −2.18 to −0.91 for O."]}, "run_times": {"this_property": ["r²SCAN DFPT Γ-point phonons, permittivity and Born charges with their ground state (14 atoms, 4×4×4 k-mesh, further k-points of its own for the field's response): 17 s on 16 vCPUs (AMD EPYC)."]}}